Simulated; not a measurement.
{"formula": "Zr5Pb3", "space_group": "P6_3/mcm", "property": "relaxed structure and ground state", "method": {"name": "PBEsol", "program": "VASP 6.6.1", "in_general": "The crystal is relaxed with density functional theory in VASP, a plane-wave PAW code, using PBEsol, a GGA functional, with spin. DFT starts from a learned potential's guess (PET-MAD or PET-OMat) where that lies near the starting structure, and from the starting structure too where the guess goes far. A few collinear magnetic orders are tried wherever a moment survives, and the relaxation keeps the starting symmetry unless such an order lowers it. All this is at 0 K, for perfectly ordered crystals, without zero-point energy, spin–orbit coupling, a Hubbard U or long-range dispersion forces. VASP gives the energies, forces and stresses, and our own optimiser moves the atoms and the cell, with the stress corrected for the finite cutoff."}, "structure": {"cell": {"a": 8.549, "c": 5.798}, "sites": [["Zr", "4d", "1/3", "2/3", 0], ["Zr", "6g", 0.2465, 0, 0.25], ["Pb", "6g", 0.609, 0, 0.25]], "relaxed_in": "PBEsol", "starting_structure": "a measured one from the Crystallography Open Database", "before_relaxation": {"space_group": "P6_3/mcm", "cell": {"a": 8.529, "c": 5.852}, "sites": [["Zr", "4d", "1/3", "2/3", 0], ["Zr", "6g", 0.25, 0, 0.25], ["Pb", "6g", 0.61, 0, 0.25]]}}, "values": {"volume_Å3_per_atom": 22.94, "density_g_per_cm3": 9.75, "formation_energy_eV_per_atom": -0.331, "band_gap_eV": 0.0, "magnetic_order": "none"}, "measured": ["Measured at an unlisted temperature: a = 8.529 Å and c = 5.852 Å (Monatshefte für Chemie 84, 169, 1953; COD 1522609). The relaxed volume is 0.5% smaller. In the measured cell, the relaxed fractional coordinates put every atom within 0.03 Å of its measured place."], "notes_on_the_results": {"notes": ["Relaxed Zr₅Pb₃: space group P6_3/mcm, 16 atoms in the primitive cell, 22.94 Å³ per atom, 9.75 g/cm³", "Neighbours: Zr1 has 8 Zr (2 at 2.90 and 6 at 3.59 Å) and 6 Pb at 3.01 Å. Zr2 has 5 Pb (2 at 2.93, 1 at 3.10 and 2 at 3.15 Å) and 10 Zr (4 at 3.58, 4 at 3.59 and 2 at 3.65 Å). Pb has 9 Zr at 2.93 to 3.15 Å and 2 Pb at 3.45 Å.", "Formation energy: −0.331 eV per atom, from hcp Zr (space group P6_3/mmc) and fcc Pb (space group Fm-3m).", "Magnetism: no moments. No lower state came from starting with parallel spins. The first, coarse run had moments, which died in the relaxation.", "Band gap (PBEsol): none, so it is a metal. The density of states at the Fermi level, averaged over about 0.1 eV, is 0.62 per eV per atom."]}, "run_times": {"this_calculation": ["VASP, PBEsol single point, 4 runs (16 atoms): from 59 s (96 k-points, light settings) to 3.0 min (175 k-points) on 32 vCPUs (AMD EPYC), summing to 7.4 min.", "The learned potential PET-OMat, finite-difference Hessian to precondition DFT's relaxation, 3 runs (16 atoms): 9 to 11 s each on 4 vCPUs (AMD EPYC), summing to 30 s.", "VASP, PBEsol relaxation, 3 runs (16 atoms): from 7.2 min (175 k-points, 3 steps) to 9.6 min (80 k-points, spin-polarised, 4 steps) on 32 vCPUs (AMD EPYC), summing to 26 min.", "VASP, PBEsol single point with band energies (16 atoms, 175 k-points, bands at 47 k-points): 6.1 min on 32 vCPUs (AMD EPYC).", "Together these used 21 vCPU-hours."]}}